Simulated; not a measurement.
{"material": "amorphous SiO₂/largely crystalline HfO₂ with an oxide layer of 50% Dy and 50% P", "family": "dipole layers between amorphous silica and largely crystalline hafnia", "design": {"dopant": "Dy", "codopant": "P", "share": 50}, "added_cations_1e14_per_cm2": {"Dy": 3.63, "P": 3.63}, "method": "Learned potentials made this structure. NEP89 quenched the two films, and PET-MAD relaxed them, and then, with every mass set to 25 u, melted the middle of the stack at 5000 K, held it at 3200 K for 4.5 ps, cooled it to 1400 K in 9 ps and then to 100 K, and relaxed it. r²SCAN in our DFT code at 500 eV (PAW, Γ point, dipole correction) then relaxed it for up to 12 steps, towards 0.12 eV/Å. Atoms tagged 0 stayed where the potentials put them, and those tagged 2 moved as one body. The undoped stacks' and crystalline oxides' values were calculated beforehand in our DFT code, with the same PAW files. A threshold shift is the vacuum step of a blank, which is the same stack with a layer of HfO₂, less this stack's. The learned potential is poor for open 4f shells, so it melted Y in place of Dy, and only the DFT relaxation tells the two apart. There Dy is trivalent, with its 4f electrons held in the core, so their levels are left out of the gap. In trials with P alone, no chain of bonds joined the silica to the hafnia in 3 of 16 cells. The shift of such a cell is that of two separate faces with the oxide between them, and not of a bonded gate stack.", "check_against_measurements": "This method missed its check: for six elements, differences between mean shifts were 0.32 V off, where 0.25 was allowed and predicting no change gives 0.44. That supports a large change's direction, and not its size. The other quantities are unchecked. Measured with Dy alone, in other stacks: about −0.25 V from a 1 nm cap, of which an unknown share reached the interface (Van Elshocht et al., Journal of Vacuum Science and Technology B 27, 209, 2009). No measured shift was compared for P.", "limits": "There is no silicon channel, gate metal or fixed charge, and the layer was put at the interface by hand. The potentials have no explicit long-range electrostatics. PET-MAD's energies favour large dipoles more than r²SCAN's do, so it probably exaggerates differences between layers. The slab's free faces can set its gap. The melt's height is fixed by an assumed volume for each oxide, which the added thickness mostly repeats.", "note": "This is one small glass. Its step scatters from glass to glass by 0.6 to 1.2 V, depending on the layer, so only the mean of many is a prediction. A state's shares are as our DFT code divides it among the atoms, and another division would give other shares.", "caution": "Some of these results are doubtful; see the notes after them.", "zero_of_the_shifts": "The blank only adds HfO₂ to HfO₂, which should shift nothing, yet its vacuum step lies 0.26 ± 0.05 V from that of the stack with no layer, for an unknown cause. So the zero of these shifts is unsure by about that much, and those from the blank were mostly more negative than the measured ones. This layer's mean shift is negative from the blank and positive from the stack with no layer, so the calculation doesn't show which way it moves a threshold.", "threshold_shift_of_all_cells_V": {"mean": -0.204, "standard_error": 0.08, "cells": 128, "mean_from_the_stack_with_no_layer": 0.061}, "r2SCAN": {"vacuum_step_hafnia_less_silica_eV": -1.655, "slab_gap_eV": 3.78, "highest_filled_state_shares": {"Si": 0.0, "O": 0.94, "Hf": 0.01, "Dy": 0.0, "P": 0.04}, "lowest_empty_state_shares": {"Si": 0.0, "O": 0.42, "Hf": 0.58, "Dy": 0.0, "P": 0.0}, "threshold_shift_V": 0.115, "largest_force_left_eV_per_angstrom": 0.104, "dopants": {"Dy": {"effective_coordination_number": 5.59, "oxygen_bond_angstrom": 2.287, "share_of_its_oxygens_on_Si": 0.05, "share_of_its_oxygens_on_Hf": 0.65}, "P": {"effective_coordination_number": 3.89, "oxygen_bond_angstrom": 1.542, "share_of_its_oxygens_on_Si": 0.0, "share_of_its_oxygens_on_Hf": 0.47}}, "Si_O_Si_bridges": 48, "oxygens_on_one_Si": 0, "O_O_bonds": 0}, "structure_from_the_learned_potentials": {"cell_angstrom": [10.5, 10.5, 30.0], "elements": "Si O Si O O O O Si Si Si O Si Si O O O O O Si O O O Si Si O O Si O O Si Si O Si O O O O O Si O O Si O O O O O Si Si O O O O Si Si O O O O O O Si Si O O O O Si O Si O O O Hf Hf O Hf Hf O Hf Hf O O O O O O O O O Hf Hf Hf O O O O O O O Hf Hf Hf Hf O O O O Hf O O O Hf O O Hf O O O O O Hf O O O O O Hf O O O O Hf O Hf Hf Hf Hf O O O O O Hf O O O O Dy O O O O O O O O P Dy O P O O Dy Dy O P P", "tags": "111110010000110110011101010101100001001110000101001011000001110010111011222111211211211111222111121211121212111112122212112122121112111112111221111111111111111111111111", "positions_angstrom": [[6.248, 6.902, 9.493], [9.585, 9.536, 12.571], [1.721, 4.415, 10.52], [3.34, 1.452, 12.064], [7.163, 0.362, 9.706], [4.228, 0.771, 5.97], [3.615, 0.023, 8.324], [10.132, 6.378, 10.07], [8.544, 1.323, 6.086], [1.654, 8.799, 6.59], [7.317, 7.693, 6.067], [6.32, 3.353, 6.122], [7.91, 5.581, 11.647], [7.222, 3.006, 10.09], [10.498, 6.438, 8.511], [6.604, 6.209, 10.917], [8.956, 5.323, 10.434], [3.289, 8.769, 6.421], [4.272, 9.977, 6.939], [6.392, 8.489, 9.48], [0.652, 0.908, 12.226], [8.474, 6.794, 12.636], [1.027, 1.058, 5.801], [5.886, 3.004, 9.158], [3.034, 5.487, 7.987], [4.772, 2.091, 9.907], [7.544, 6.204, 6.71], [9.622, 7.831, 10.6], [8.376, 9.32, 7.95], [4.794, 1.349, 11.362], [7.402, 2.683, 11.688], [3.107, 3.1, 7.096], [0.102, 6.146, 6.931], [7.594, 2.522, 5.537], [7.888, 10.376, 5.67], [8.596, 1.613, 12.007], [9.104, 5.886, 6.402], [1.35, 9.315, 8.132], [1.858, 1.616, 11.428], [9.653, 0.174, 10.06], [0.897, 5.751, 10.853], [2.081, 4.222, 7.631], [1.308, 1.248, 7.407], [0.946, 4.78, 6.624], [2.177, 1.953, 5.023], [1.464, 3.184, 11.509], [8.712, 1.345, 7.73], [6.459, 9.657, 10.549], [7.343, 9.203, 6.67], [6.665, 4.953, 6.129], [5.99, 2.056, 12.222], [1.139, 9.95, 5.543], [5.113, 10.272, 11.16], [4.014, 5.421, 9.262], [8.544, 0.18, 8.854], [5.803, 9.532, 7.062], [6.145, 2.661, 7.6], [0.892, 7.412, 6.282], [7.179, 6.339, 8.288], [7.661, 4.151, 12.379], [1.381, 3.808, 9.036], [9.696, 0.443, 11.694], [2.012, 0.276, 8.518], [4.918, 3.121, 5.285], [3.277, 4.848, 10.572], [10.025, 1.533, 5.441], [1.848, 0.936, 9.959], [8.771, 8.257, 11.937], [5.306, 4.494, 9.045], [3.613, 2.255, 5.796], [4.639, 6.875, 9.35], [7.358, 9.017, 11.718], [2.051, 9.602, 23.128], [9.057, 7.93, 24.258], [0.318, 5.494, 22.65], [0.27, 6.122, 20.707], [9.037, 2.553, 21.979], [9.319, 2.435, 17.771], [9.066, 4.504, 23.156], [3.845, 4.3, 19.43], [5.533, 7.423, 20.36], [7.307, 6.685, 24.386], [9.088, 4.221, 19.097], [7.283, 1.107, 21.769], [5.555, 1.538, 23.833], [0.016, 0.756, 17.908], [5.424, 0.428, 19.707], [3.858, 3.379, 17.663], [2.263, 0.378, 19.257], [9.23, 1.714, 20.01], [3.798, 0.202, 23.665], [7.299, 0.202, 23.677], [5.554, 7.938, 24.252], [3.682, 8.537, 20.386], [3.806, 3.694, 21.626], [9.166, 1.893, 15.953], [2.944, 8.595, 17.382], [3.809, 9.124, 24.968], [5.513, 8.287, 18.52], [9.057, 1.534, 23.849], [0.296, 0.179, 19.873], [3.42, 9.644, 15.744], [4.02, 9.886, 18.827], [3.817, 5.497, 22.649], [3.749, 6.03, 20.737], [2.056, 1.538, 23.831], [7.339, 6.084, 20.657], [2.046, 7.031, 22.452], [7.091, 4.41, 19.222], [3.785, 1.286, 21.913], [1.819, 0.33, 15.675], [7.067, 8.689, 20.698], [2.122, 2.608, 22.058], [5.568, 4.511, 23.146], [7.288, 2.349, 18.349], [0.296, 0.2, 23.676], [5.548, 7.03, 22.446], [3.807, 6.683, 24.389], [2.477, 5.099, 15.392], [0.303, 9.12, 24.977], [2.124, 3.238, 19.868], [6.062, 6.892, 17.163], [7.296, 9.123, 24.977], [8.049, 9.724, 15.258], [2.066, 4.508, 23.147], [0.308, 6.679, 24.395], [7.386, 3.616, 21.538], [7.322, 5.494, 22.648], [0.26, 3.637, 21.475], [5.504, 3.341, 19.948], [4.842, 4.22, 14.906], [5.556, 9.603, 23.116], [7.364, 0.47, 19.541], [0.584, 8.695, 20.396], [0.552, 4.493, 19.389], [8.892, 7.884, 20.512], [5.531, 2.592, 22.02], [2.053, 7.934, 24.257], [4.04, 0.548, 17.125], [7.962, 7.134, 16.422], [0.487, 1.046, 21.781], [9.06, 7.027, 22.45], [9.051, 9.598, 23.131], [2.053, 7.344, 20.409], [4.405, 6.366, 16.193], [6.215, 0.918, 15.642], [9.01, 9.739, 19.729], [8.867, 7.153, 18.665], [5.714, 2.851, 16.555], [4.098, 8.944, 13.889], [3.961, 6.357, 13.766], [5.757, 8.965, 16.084], [6.759, 4.772, 17.253], [10.225, 8.329, 16.804], [2.041, 5.91, 18.816], [7.361, 10.255, 17.594], [2.485, 7.748, 12.24], [3.131, 7.787, 13.544], [10.062, 10.452, 15.773], [0.618, 3.39, 17.704], [9.299, 7.141, 17.168], [2.196, 7.918, 14.831], [5.446, 5.846, 18.951], [1.744, 6.778, 16.672], [2.182, 1.788, 17.464], [10.19, 5.913, 16.984], [3.919, 5.398, 15.034], [6.847, 10.099, 16.108]]}, "structure_after_r2SCAN": {"cell_angstrom": [10.5, 10.5, 30.0], "elements": "Si O Si O O O O Si Si Si O Si Si O O O O O Si O O O Si Si O O Si O O Si Si O Si O O O O O Si O O Si O O O O O Si Si O O O O Si Si O O O O O O Si Si O O O O Si O Si O O O Hf Hf O Hf Hf O Hf Hf O O O O O O O O O Hf Hf Hf O O O O O O O Hf Hf Hf Hf O O O O Hf O O O Hf O O Hf O O O O O Hf O O O O O Hf O O O O Hf O Hf Hf Hf Hf O O O O O Hf O O O O Dy O O O O O O O O P Dy O P O O Dy Dy O P P", "tags": "111110010000110110011101010101100001001110000101001011000001110010111011222111211211211111222111121211121212111112122212112122121112111112111221111111111111111111111111", "positions_angstrom": [[6.247, 6.906, 9.493], [9.594, 9.577, 12.594], [1.718, 4.403, 10.51], [3.36, 1.462, 12.075], [7.171, 0.377, 9.701], [4.228, 0.771, 5.97], [3.615, 0.023, 8.324], [10.152, 6.393, 10.073], [8.544, 1.323, 6.086], [1.654, 8.799, 6.59], [7.317, 7.693, 6.067], [6.32, 3.353, 6.122], [7.921, 5.605, 11.644], [7.23, 3.03, 10.078], [10.498, 6.438, 8.511], [6.607, 6.225, 10.926], [8.954, 5.356, 10.425], [3.289, 8.769, 6.421], [4.272, 9.977, 6.939], [6.391, 8.493, 9.482], [0.662, 0.907, 12.208], [8.492, 6.819, 12.633], [1.027, 1.058, 5.801], [5.889, 3.02, 9.152], [3.034, 5.487, 7.987], [4.78, 2.106, 9.906], [7.544, 6.204, 6.71], [9.652, 7.853, 10.61], [8.376, 9.32, 7.95], [4.813, 1.366, 11.358], [7.42, 2.71, 11.671], [3.107, 3.1, 7.096], [0.102, 6.146, 6.931], [7.594, 2.522, 5.537], [7.888, 10.376, 5.67], [8.623, 1.636, 11.952], [9.104, 5.886, 6.402], [1.35, 9.315, 8.132], [1.882, 1.619, 11.423], [9.673, 0.154, 10.038], [0.881, 5.719, 10.871], [2.081, 4.222, 7.631], [1.308, 1.248, 7.407], [0.946, 4.78, 6.624], [2.177, 1.953, 5.023], [1.48, 3.18, 11.515], [8.712, 1.345, 7.73], [6.465, 9.669, 10.536], [7.343, 9.203, 6.67], [6.665, 4.953, 6.129], [6.01, 2.087, 12.213], [1.139, 9.95, 5.543], [5.135, 10.295, 11.162], [4.016, 5.427, 9.258], [8.544, 0.18, 8.854], [5.803, 9.532, 7.062], [6.145, 2.661, 7.6], [0.892, 7.412, 6.282], [7.179, 6.339, 8.288], [7.682, 4.17, 12.377], [1.376, 3.801, 9.03], [9.715, 0.466, 11.644], [2.012, 0.276, 8.518], [4.918, 3.121, 5.285], [3.272, 4.838, 10.555], [10.025, 1.533, 5.441], [1.86, 0.959, 9.953], [8.787, 8.275, 11.931], [5.312, 4.509, 9.04], [3.613, 2.255, 5.796], [4.638, 6.881, 9.363], [7.398, 9.054, 11.69], [1.62, 9.501, 22.433], [8.626, 7.829, 23.564], [-0.113, 5.393, 21.955], [-0.144, 6.055, 20.012], [8.615, 2.474, 21.3], [8.921, 2.378, 17.043], [8.635, 4.403, 22.461], [3.426, 4.269, 18.717], [5.101, 7.344, 19.688], [6.877, 6.584, 23.691], [8.664, 4.179, 18.391], [6.893, 1.028, 21.09], [5.124, 1.437, 23.138], [-0.393, 0.698, 17.226], [5.029, 0.457, 19.168], [3.481, 3.368, 16.939], [1.841, 0.362, 18.663], [8.806, 1.686, 19.294], [3.367, 0.102, 22.97], [6.868, 0.101, 22.982], [5.123, 7.838, 23.557], [3.266, 8.472, 19.773], [3.368, 3.59, 20.932], [8.798, 1.823, 15.233], [2.52, 8.592, 16.818], [3.378, 9.024, 24.274], [5.114, 8.304, 17.899], [8.627, 1.433, 23.154], [-0.154, 0.116, 19.176], [3.054, 9.661, 15.203], [3.623, 9.897, 18.293], [3.387, 5.396, 21.954], [3.329, 5.953, 20.052], [1.626, 1.437, 23.136], [6.904, 5.973, 19.968], [1.615, 6.93, 21.757], [6.671, 4.367, 18.498], [3.339, 1.186, 21.228], [1.49, 0.373, 15.111], [6.633, 8.554, 20.139], [1.688, 2.514, 21.358], [5.137, 4.41, 22.45], [6.862, 2.352, 17.622], [-0.134, 0.099, 22.981], [5.117, 6.93, 21.751], [3.376, 6.582, 23.694], [2.058, 5.207, 14.768], [-0.128, 9.019, 24.282], [1.707, 3.202, 19.117], [5.687, 6.935, 16.492], [6.866, 9.022, 24.282], [7.659, 9.729, 14.635], [1.636, 4.407, 22.452], [-0.123, 6.578, 23.7], [6.956, 3.515, 20.858], [6.892, 5.394, 21.953], [-0.158, 3.555, 20.769], [5.082, 3.328, 19.261], [4.394, 4.33, 14.176], [5.125, 9.502, 22.422], [6.956, 0.513, 18.859], [0.152, 8.625, 19.637], [0.122, 4.47, 18.638], [8.431, 7.832, 19.85], [5.097, 2.488, 21.304], [1.622, 7.833, 23.562], [3.682, 0.52, 16.595], [7.586, 7.058, 15.652], [0.028, 0.957, 21.093], [8.629, 6.926, 21.756], [8.62, 9.497, 22.436], [1.63, 7.29, 19.723], [4.034, 6.469, 15.483], [5.783, 0.897, 15.002], [8.529, 9.713, 19.146], [8.232, 7.206, 17.947], [5.303, 2.915, 15.786], [3.724, 9.006, 13.344], [3.441, 6.463, 13.076], [5.399, 8.945, 15.469], [6.35, 4.773, 16.531], [9.789, 8.303, 16.148], [1.656, 5.877, 18.122], [6.962, 10.263, 16.956], [2.058, 8.06, 11.629], [2.692, 7.94, 12.934], [9.734, 10.396, 15.043], [0.196, 3.348, 16.971], [8.845, 7.128, 16.514], [1.746, 8.024, 14.212], [5.018, 5.823, 18.227], [1.312, 6.845, 16.052], [1.798, 1.769, 16.875], [9.792, 5.921, 16.51], [3.481, 5.511, 14.349], [6.459, 10.106, 15.473]]}, "notes_on_the_results": {"known_limit": "Where our DFT code holds a lanthanide's 4f shell in the core, it uses pslibrary's PAW files with an added f projector. That projector was set by agreement with VASP, so a repeat in VASP isn't wholly independent. "}, "run_times": ["melt and quench of 2 cells with the learned potential PET-MAD, 64 runs (168 atoms): 2,572 to 6,268 s each on 4 vCPUs (AMD EPYC, Intel Xeon).", "r²SCAN relaxation in our DFT code, 128 runs (168 atoms): 143 to 1,090 s each on 16 vCPUs (AMD EPYC, Intel Xeon).", "HSE06 single point in our DFT code, 4 runs (168 atoms): 658 to 1,428 s each on 16 vCPUs (AMD EPYC, Intel Xeon)."]}